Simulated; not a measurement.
{"formula": "SrCaAg2F6", "space_group": "P2_1/c", "property": "Bader charges", "method": {"name": "r²SCAN, with Bader's analysis of the density", "program": "our DFT code", "known_error": "In our tests on over 100 crystals, our DFT code's and VASP's mean charges of an element differed by 0.01 e in the median, and by about 0.3 e at most, in perchlorates, where our DFT code's match a calculation with all the electrons."}, "notes": ["A Bader charge is not an oxidation state: in a salt it's usually smaller, and in an alloy it also counts how the atoms share the space.", "Our own script averages the atoms' charges, and gives any maximum of the density on a bond between two like atoms of a non-metal or metalloid to those atoms.", "The remaining notes are on the crystal's structure and ground state.", "r²SCAN puts Cu's and Ag's filled d levels too high, so such a compound's gap is typically 1 to 2 eV too narrow, and can close."], "structure": {"cell": {"a": 5.97, "b": 6.201, "c": 10.456, "beta": 124.26}, "sites": [["Ag", "4e", 0.2695, 0.0609, 0.7504], ["Sr", "2a", 0, 0, 0], ["Ca", "2d", 0.5, 0, 0.5], ["F", "4e", 0.1291, 0.0834, 0.2608], ["F", "4e", 0.262, 0.6778, 0.0709], ["F", "4e", 0.4051, 0.1957, 0.0765]], "relaxed_in": "r²SCAN", "starting_structure": "a calculated one from the Alexandria database"}, "values": {"mean_charges_e": {"Ag": 0.76, "Sr": 1.71, "Ca": 1.67, "F": -0.82}, "mean_basin_volumes_Å3": {"Ag": 20.2, "Sr": 16.7, "Ca": 11.5, "F": 15.2}}, "ground_state": {"method": "r²SCAN", "program": "our DFT code", "energy_above_hull_meV_per_atom": 94, "magnetic_order": "none"}, "run_times": {"this_property": ["Our DFT code, r²SCAN single point with Bader charges (20 atoms, 120 k-points): 11 s on 16 vCPUs (AMD EPYC)."]}}